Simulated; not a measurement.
{"formula": "La3TaO7", "space_group": "Cmcm", "property": "pair of antisites", "of": {"defect": "La and Ta on each other's sites", "charge": 0}, "method": {"name": "r²SCAN supercell, relaxed in a fixed cell", "program": "dft", "known_error": "It wasn't checked against measurement; in seven tests a larger cell changed it by up to 0.34 eV, and may change it by more where the two atoms aren't neighbours or leave their sites."}, "notes": ["Two nearby atoms of unlike elements, from among La and Ta, were exchanged in a supercell of 66 atoms that repeats every 10.3 Å, and all atoms were relaxed in the fixed cell.", "Only the neutral defect was calculated, though in a crystal with a gap a charged one may cost less.", "An element's sites are numbered in the order in which the structure lists them.", "The values leave out spin–orbit coupling.", "The remaining notes are on the crystal's structure and ground state.", "In a wide-gap oxide of Ti, V, Nb, Ta, Mo or W, the gap in r²SCAN is typically 0 to 15% below the measured edge of absorption, by our tests."], "caution": "The crystal's structure or ground state is in some doubt; see the notes after the results.", "values": {"energy_to_exchange_two_nearby_atoms_eV": 2.3}, "structure": {"cell": {"a": 11.198, "b": 7.58, "c": 7.778}, "sites": [["La", "4a", 0, 0, 0], ["La", "8g", 0.2269, 0.2982, 0.25], ["Ta", "4b", 0, 0.5, 0], ["O", "4c", 0, 0.4375, 0.25], ["O", "8g", 0.1301, 0.0246, 0.25], ["O", "16h", 0.1242, 0.315, 0.533]], "relaxed_in": "r²SCAN", "starting_structure": "a calculated one from the Materials Project"}, "ground_state": {"method": "r²SCAN", "program": "dft", "energy_above_hull_meV_per_atom": 0, "magnetic_order": "none"}, "notes_on_the_results": {"notes": ["The cheapest pair is La2–Ta (3.55 Å), whose exchange takes 2.30 eV.", "The mean distance to the atoms that were nearest to each site goes from 2.45 to 2.01 Å with Ta on La2's site and from 2.00 to 2.35 Å with La on Ta's site. The distances that shorten by 0.4 Å or more, to under 3.6 Å, are 4 O–Ta from 2.50 to 2.01 Å, 1 La–O from 2.78 to 2.37 Å, 1 La–O from 4.10 to 2.79 Å, 2 La–O from 3.57 to 3.05 Å, 2 O–O from 3.07 to 2.63 Å, 1 O–O from 3.11 to 2.70 Å and 7 more, which may include new bonds. Besides, 4 O move by 0.6 to 1.1 Å.", "The crystal's gap in r²SCAN is 3.98 eV, and the swap leaves no level deep in it, and no free electrons or holes.", "A learned potential (PET-OMat) gave DFT its first guess, and found no other low minimum by pushing the atoms around this pair, leaving aside any in which it goes back. A further pair was relaxed only with that potential, which puts La1–Ta (3.79 Å) higher, though it can misrank them.", "The remaining notes are on the crystal's structure and ground state.", "Learned potentials relaxed some other structures of this formula and put them higher, and DFT didn't calculate them, so one may still be lower."]}, "run_times": {"this_property": ["The learned potential PET-OMat, relaxations of a supercell with an antisite pair (66 atoms, 2 defect positions): 73 s on 16 vCPUs (AMD EPYC).", "r²SCAN relaxation in a fixed cell, 2 runs (66 atoms, 9 k-points, 6 steps): 3.7 to 4.1 min each on 16 vCPUs (Intel Xeon).", "r²SCAN single point, 4 runs (66 atoms): from 66 s to 2.7 min (both of those: 9 k-points, spin-polarised) on 16 vCPUs, summing to 6.1 min.", "r²SCAN single point (22 atoms, 54 k-points): 10 s on 4 vCPUs (AMD EPYC).", "Together these used 4.0 vCPU-hours.", "Its runs, timed or not, include those on the perfect crystal."]}}